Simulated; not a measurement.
{"formula": "BaIn", "space_group": "Pmma", "property": "electric field gradients and quadrupole couplings", "method": {"name": "r²SCAN", "program": "dft", "known_error": "In our tests on 74 crystals, 83 quadrupole couplings of various elements lay typically 10% from the measured ones, and within 25% four times in five, though small ones can be far off."}, "notes": ["The gradients are for atoms at rest. Vzz is the tensor's principal value of largest size. A coupling is the size of eQVzz/h, for the isotope's tabulated quadrupole moment Q (Stone, IAEA, INDC(NDS)-0833, 2021).", "Spin–orbit coupling is left out, which can move the gradients at and beside In. In our tests it moved some heavy elements' by next to nothing, and Bi's in Bi₂Se₃ by over half."], "caution": "Some of these results are doubtful; see the notes after them.", "structure": {"cell": {"a": 5.553, "b": 4.226, "c": 6.327}, "sites": [["Ba", "2e", 0.25, 0, 0.1967], ["In", "2f", 0.25, 0.5, 0.6571]], "relaxed_in": "r²SCAN", "starting_structure": "a calculated one from the Alexandria database"}, "values": {"sites": {"Ba": {"Vzz_1e21_V_per_m2": -3.06, "asymmetry": 0.59, "isotope": "137Ba", "quadrupole_coupling_size_MHz": 17.4, "highest_NQR_line_MHz": 9.21}, "In": {"Vzz_1e21_V_per_m2": 5.63, "asymmetry": 0.89, "Vzz_axis": "along b", "isotope": "115In", "quadrupole_coupling_size_MHz": 105, "highest_NQR_line_MHz": 16.3}}}, "ground_state": {"method": "r²SCAN", "program": "dft", "energy_above_hull_meV_per_atom": 28, "magnetic_order": "none"}, "notes_on_the_results": {"notes": ["By Löwdin's projections, In's p orbital along the axis of Vzz holds 0.64 electrons, and the two across it 0.71 each on average. These counts move charge from anions to cations, so they compare only between sites with like neighbours, and to about 0.03 electron. In our tests an imbalance of under 0.2 electron followed the gradient poorly.", "At Ba, a coarser mesh of k-points may change the gradient by up to a quarter, or by 0.04 × 10²¹ V/m² where it is small.", "Where the asymmetry is near 1, Vzz's sign and axis say little.", "The remaining notes are on the crystal's structure and ground state.", "The crystal lies 28 meV per atom above another structure of this formula, one from the Materials Project in space group Cmcm."]}, "run_times": {"this_property": ["r²SCAN single point with electric field gradients, 2 runs (4 atoms): 6 s (2,700 k-points) and 13 s (6,840 k-points) on 16 vCPUs (AMD EPYC).", "r²SCAN single point (4 atoms, 1,440 k-points): 34 s on 4 vCPUs (Intel Xeon).", "Together these used 7.3 vCPU-minutes."]}}